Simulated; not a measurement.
{"formula": "RbNa5P2", "space_group": "Immm", "property": "refractive index and optical absorption", "method": {"name": "r²SCAN+rVV10 by independent particles, moved to HSE06's gap, without excitons, local fields, phonons or spin–orbit coupling", "program": "dft", "known_error": "In our tests on 54 crystals with direct gaps over 1.2 eV, it missed the refractive index measured below the gap by 3% on average, while Abbe numbers were about a quarter too high, and absorption near the edge was often only half the measured."}, "caution": "The crystal's structure or ground state is in some doubt; see the notes after the results.", "structure": {"cell": {"a": 4.864, "b": 8.689, "c": 11.214}, "sites": [["Rb", "2a", 0, 0, 0], ["Na", "2d", 0.5, 0, 0.5], ["Na", "8l", 0, 0.1765, 0.3025], ["P", "4j", 0.5, 0, 0.2557]], "relaxed_in": "r²SCAN+rVV10", "starting_structure": "a calculated one from the Alexandria database"}, "values": {"refractive_index_at_long_wavelengths": 2.64, "electronic_permittivity": 6.95, "refractive_index_at_589_nm": 2.81, "refractive_index_at_589_nm_by_polarisation": {"along a": 2.73, "along b": 2.61, "along c": 3.12}, "birefringence_at_long_wavelengths": 0.085, "birefringence_at_589_nm": 0.512, "abbe_number": null, "onset_of_direct_absorption_at_1_per_μm_eV": 0.63, "onset_above_band_gap_eV": 0.11, "onset_of_direct_absorption_at_10_per_μm_eV": 1.74, "direct_absorption_at_589_nm_per_μm": 16, "efficiency_of_an_ideal_solar_cell_0.5_μm_thick_by_direct_absorption_percent": 14.6}, "ground_state": {"method": "r²SCAN+rVV10", "program": "dft", "energy_above_hull_meV_per_atom": 43, "magnetic_order": "none"}, "notes_on_the_results": {"notes": ["Every transition is moved up by 0.22 eV, which makes the least direct gap 0.52 eV, as in HSE06. That is also its band gap.", "The transition across r²SCAN+rVV10's least direct gap, at Γ, is weak: its Kane energy 2|p|²/m is 0.89 eV, as a mean over polarisations (2.7 along a, 0.00 along b and 0.00 along c). The first transition at that point whose mean Kane energy is 1 eV or more lies 0.14 eV higher.", "Some polarisation reaches 1 per μm at 0.53 eV, and at 1.08 eV all of them do, a spread of 0.55 eV. By axis, it is first reached at 0.53 eV along a, 0.67 eV along b and 1.08 eV along c.", "Up to 8 eV, the mean ε₂, smoothed by 0.1 eV, has peaks of 5.9 at 2.5 eV, 6.8 at 3.1 eV, 6.6 at 3.9 eV and 4.0 at 5.7 eV.", "Light of 589 nm lies above the direct gap, so the index there is the real part of a complex one, which we haven't tested and which can change fast with the wavelength. The mean index doesn't rise from 656 nm to 486, where it is 2.75 and 2.59, so it has no Abbe number.", "Sunlight (AM1.5G) offers 66.3 mA/cm² above the band gap of 0.52 eV, of which a film 500 nm thick on a mirror, with no reflection at its front, absorbs 61.9. With only the radiative loss of a perfect absorber with that gap, a film's efficiency would be 14.6%.", "The onsets share the error of HSE06's gap. In our tests on 27 semiconductors to which it gave under 1 eV, HSE06 missed the measured gap by 0.2 eV on average.", "The remaining notes are on the crystal's structure and ground state.", "In r²SCAN+rVV10, a gap as narrow as this crystal's is often half the real one, or less."]}, "run_times": {"this_property": ["HSE06 single point with band energies, 2 runs (8 atoms, 81 k-points): 10 s (bands at 4 k-points) and 24 s (bands at 5 k-points) on 16 vCPUs.", "r²SCAN+rVV10 single point with independent-particle optics (8 atoms, 144 k-points, 75 bands, k·p interpolation between the k-points): 38 s on 4 vCPUs (Intel Xeon).", "r²SCAN+rVV10 single point with independent-particle optics (8 atoms, 144 k-points, 1 k-point for the optics, 11 empty bands): 20 s on 4 vCPUs (Intel Xeon).", "Together these used 13 vCPU-minutes."]}}